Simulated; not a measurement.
{"formula": "Zr2CoGe2", "space_group": "C2/m", "property": "magnetic ground state among collinear orders", "method": {"name": "r²SCAN", "program": "dft", "known_error": "On metals of V to Ni other than oxides and halides in our tests, it told rightly whether a magnet has a net moment or is an antiferromagnet in 82 of 96, made strong magnets' net moments 14% too large on average, and gave moments to 13 of 22 that have no magnetic order. Its competing phases and elements may have used any of our builds. Put on one zero, their energies agreed within 0.13 meV per atom in nine of ten, but about one magnetic run in fifty ended in another state."}, "notes": ["The moments are spins alone, and a site's is that within a sphere whose radius is about 0.4 of its atom's shortest bond.", "A label such as Zr2 counts that element's sites, in the structure's order.", "r²SCAN puts the magnetic metals Cr, Fe and Co too low in energy beside many of their compounds, so one that has been made can seem unstable, most of all where that element is among its competing phases.", "Plain r²SCAN's moments in the antiferromagnetic metals that we tested were about right where the measured ones are large, but 1 to 2 μB too high where those are about 2 μB or less. Plain r²SCAN also gives moments, small or large, to many metals that have no magnetic order."], "caution": "Some of these results are doubtful; see the notes after them.", "structure": {"cell": {"a": 9.978, "b": 3.997, "c": 9.621, "beta": 118.28}, "sites": [["Zr", "4i", -0.0026, 0, 0.1716], ["Zr", "4i", 0.1853, 0, 0.5995], ["Co", "4i", 0.2779, 0, 0.1293], ["Ge", "4i", 0.352, 0, 0.925], ["Ge", "4i", 0.4816, 0, 0.6247]], "relaxed_in": "r²SCAN", "starting_structure": "a calculated one, made by putting other elements into a structure from the Materials Project or the Crystallography Open Database and relaxing it with the learned potential PET-OMat"}, "values": {"magnetic_order": "antiferromagnetic", "kind_of_order_is_decided_in_this_method": true, "net_moment_μB_per_formula_unit": 0.0, "site_moments_μB": {"Zr2": [0.04, -0.04], "Co": [1.08, -1.08]}, "list_of_orders": [{"order": "the ground state's order (spins opposed in none of the Co–Co pairs at 3.01 Å, all at 4.91 Å and 1/3 at 6.39 Å)", "energy_meV_per_magnetic_atom": -14.1}, {"order": "spins opposed in none of the Co–Co pairs at 3.01 Å, all at 4.91 Å and none at 6.39 Å", "energy_meV_per_magnetic_atom": -7.1}, {"order": "parallel spins", "energy_meV_per_magnetic_atom": 0}, {"order": "spins opposed in none of the Co–Co pairs at 3.01 Å, none at 4.91 Å and 1/3 at 6.39 Å", "energy_meV_per_magnetic_atom": 17.0}, {"order": "spins opposed in all of the Co–Co pairs at 3.01 Å, none at 4.91 Å and all at 6.39 Å", "energy_meV_per_magnetic_atom": 54}]}, "ground_state": {"method": "r²SCAN", "program": "dft", "energy_above_hull_meV_per_atom": 3}, "notes_on_the_results": {"notes": ["By their coarse meshes of k-points, the list's energies can be several meV off.", "Spins are parallel out to 4.00 Å, and opposed in all of the Co–Co pairs at 4.89 Å and in all at 5.37 Å. The spins form alternating (100) layers, 4.4 Å apart.", "This is the lowest state found from 13 collinear starts. The list's distances and energies, per Co, are from rougher runs with fewer k-points, on the structure relaxed from parallel spins. With the two compared states relaxed and with the full k-points, this state lies 16.7 meV per Co below parallel spins. The list leaves out further states, from +29 up."]}}